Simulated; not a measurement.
{"formula": "Cm2(CN2)3", "space_group": "C2/m", "property": "band gap", "method": {"name": "HSE06, without phonons or spin–orbit coupling, but for the values that name the coupling", "program": "dft", "known_error": "We have no test on such magnets, and in our tests on four magnetic dioxides of actinides HSE06 missed the measured gap by 0.3 eV on average."}, "notes": ["Whether the gap is direct is judged in the zone of the magnetic cell, which is twice as large as the crystal's primitive cell and folds its bands.", "That is with the moments along c, and is only an estimate, since a magnet's band edges may be other states in the two methods.", "The remaining notes are on the crystal's structure and ground state.", "Nearly all the compounds of Cm from which the hull is built are copies of like elements' compounds, so a missing competing phase is likelier than usual.", "r²SCAN can choose the wrong magnetic order, or give one to a crystal that really has none."], "structure": {"cell": {"a": 14.708, "b": 3.905, "c": 5.297, "beta": 96.29}, "sites": [["Cm", "4i", 0.1342, 0, 0.5719], ["C", "2a", 0, 0, 0], ["C", "4i", 0.3281, 0, 0.9059], ["N", "4i", 0.0109, 0, 0.2324], ["N", "4i", 0.3108, 0, 0.6714], ["N", "4i", 0.3423, 0, 0.1354]], "relaxed_in": "r²SCAN", "starting_structure": "a guess, made by putting other elements into another crystal's structure, with its cell estimated from like compounds, by learned potentials and a fit to DFT's volumes"}, "values": {"band_gap_eV": 3.72, "gap_type": "indirect", "least_direct_gap_eV": 3.86, "band_gap_with_spin_orbit_eV": 3.64}, "ground_state": {"method": "r²SCAN", "program": "dft", "energy_above_hull_meV_per_atom": 0, "band_gap_eV": 2.87, "band_gap_with_spin_orbit_eV": 2.79, "magnetic_order": "antiferromagnetic"}, "notes_on_the_results": {"notes": ["The gap with spin–orbit coupling is HSE06's, less the 0.08 eV that the coupling takes from the gap in r²SCAN on this structure."]}, "run_times": {"this_property": ["HSE06 single point with band energies (22 atoms, 30 k-points, bands at 8 k-points, spin-polarised): 8.3 min on 16 vCPUs (Intel Xeon)."]}}